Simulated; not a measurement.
{"formula": "HfCrC", "space_group": "P-62m", "property": "surface energy and work function", "of": {"face": "(0 0 0 1)", "terminations": ["Hf3C, with Cr3C2 at 1.60 Å beneath it as cut", "Cr3C2, with Hf3C at 1.60 Å beneath it as cut"]}, "method": {"name": "r²SCAN on a slab", "program": "dft", "known_error": "In our r²SCAN tests on four faces of Fe and Ni, work functions were 0.25 to 1.0 eV too low, and Fe's mean surface energy matched measurement; other magnets' are untested."}, "notes": ["The slab was started in the crystal's magnetic order, and no other was tried at the face.", "The surface stress is rough: in our test on one face of a metal, it went from 0.8 to 1.9 N/m with the mesh and the thickness.", "The moments are sizes, for each element's outermost atoms, however deep those lie. Each is within a sphere whose radius is about 0.4 of its atom's shortest bond, so a change in that bond at the face changes the value by that alone.", "The cut breaks 27.4 Hf–Cr (2.70 to 2.72 Å), 18.3 Hf–C (2.46 Å), 9.1 Cr–C (2.17 Å) and 9.1 Hf–Hf (3.21 Å) bonds per nm², for the two new faces together.", "The slab's two sides differ, so its energy and stress are their means, and any pair of numbers is in the order of the terminations.", "The slab is bare and stoichiometric. A learned potential (PET-OMat) chose its cut and starting positions, from which r²SCAN relaxed it, with its middle held. A reconstruction may have been missed, and no other thickness was tried.", "The values leave out spin–orbit coupling.", "The remaining notes are on the crystal's structure and ground state.", "r²SCAN can give a metal moments that are too large, or that the real one lacks, and can choose the wrong order."], "caution": "Some of these results are doubtful; see the notes after them.", "structure": {"cell": {"a": 6.16, "c": 3.207}, "sites": [["Hf", "3f", 0.409, 0, 0], ["Cr", "3g", 0.7619, 0, 0.5], ["C", "1a", 0, 0, 0], ["C", "2d", "1/3", "2/3", 0.5]], "relaxed_in": "r²SCAN", "starting_structure": "a guess, made by putting other elements into a known structure and scaling its cell", "slab": {"atoms": 36, "thickness_A": 12.8, "surface_cell": {"a": 6.16, "b": 6.16, "gamma": 120.0}}}, "values": {"mean_surface_energy_J_per_m2": 2.27, "work_function_eV": [3.73, 3.36], "mean_tensile_surface_stress_averaged_over_directions_N_per_m": 5.6, "outer_atoms_move_out_from_slab_middle_A": [{"Hf": -0.05, "C": -0.37}, {"Cr": 0.83, "C": -0.01}], "moment_within_spheres_of_topmost_atoms_μB": [{"Cr": 0.75}, {"Cr": 3.21}], "their_moment_within_spheres_in_the_crystal_μB": [{"Cr": 1.52}, {"Cr": 1.52}]}, "ground_state": {"method": "r²SCAN", "program": "dft", "energy_above_hull_meV_per_atom": 506, "magnetic_order": "ferromagnetic"}, "notes_on_the_results": {"notes": ["Those differ slightly, which adds to the error of any difference between the runs, and can by itself fail a check.", "Relaxing moves Cr atoms by up to 1.1 Å, so the values are of a face that has rearranged, and may no longer end as it was cut."]}, "run_times": {"this_property": ["The learned potential PET-OMat, first guess at the structure, which DFT may not use (9 atoms): 10 s on 4 vCPUs (AMD EPYC).", "The learned potential PET-OMat, screening and relaxations of candidate slabs, 3 runs (at most 96 atoms): from 39 s (1 face) to 4.6 min (10 faces) on 16 vCPUs (AMD EPYC), summing to 7.7 min.", "r²SCAN relaxation in a fixed cell (18 atoms, 72 k-points, spin-polarised, cell with vacuum, 7 steps): 10 min on 16 vCPUs (AMD EPYC).", "r²SCAN single point, 8 runs (spin-polarised): from 20 s (9 atoms, 1,701 k-points) to 6.7 min (72 atoms, 51 k-points, cell with vacuum) on 16 vCPUs (AMD EPYC), summing to 16 min.", "r²SCAN relaxation in a fixed cell, 3 runs (spin-polarised, cell with vacuum): from 2.0 min (36 atoms, 36 k-points, 10 steps) to 7.7 min (72 atoms, 24 k-points, 8 steps) on 16 vCPUs (AMD EPYC), summing to 13 min.", "Together these used 13 vCPU-hours.", "These runs were for 4 cuts of its faces together."]}}